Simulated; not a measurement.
{"formula": "Sc6PdAl3", "space_group": "P2_1/m", "property": "magnetic ground state among collinear orders", "method": {"name": "r²SCAN", "program": "dft", "known_error": "On metals with no moment on V to Ni or in an f shell in our tests, it told rightly whether a magnet has a net moment or is an antiferromagnet in 4 of 7, gave moments to 7 of 18 that have no magnetic order, and made weak magnets' moments several times too large. Its competing phases and elements may have used any of our builds. Put on one zero, their energies agreed within 0.13 meV per atom in nine of ten, but about one magnetic run in fifty ended in another state."}, "notes": ["The moments are spins alone, and a site's is that within a sphere whose radius is about 0.4 of its atom's shortest bond.", "A label such as Sc1 counts that element's sites, in the structure's order.", "The polarisation is averaged over about 0.1 eV."], "caution": "Some of these results are doubtful; see the notes after them.", "values": {"magnetic_order": "ferromagnetic", "kind_of_order_is_decided_in_this_method": false, "net_moment_μB_per_formula_unit": 1.35, "magnetisation_T": 0.078, "site_moments_μB": {"Sc1": 0.13, "Sc3": 0.32, "Sc4": 0.15, "Sc5": 0.08, "Sc6": 0.07, "Pd": 0.06}, "spin_polarisation_at_fermi_level_percent": 4, "list_of_orders": [{"order": "spins opposed in all of the Sc4–Sc4 pairs at 6.79 Å and none of the Sc3–Sc4 pairs at 7.57 Å", "energy_meV_per_magnetic_atom": -0.1}, {"order": "parallel spins", "energy_meV_per_magnetic_atom": 0}, {"order": "another order (0.3 μB on only half of the Sc)", "energy_meV_per_magnetic_atom": 5.7}]}, "structure": {"cell": {"a": 8.342, "b": 4.837, "c": 10.595, "beta": 109.75}, "sites": [["Sc", "2e", 0.0404, 0.25, 0.42], ["Sc", "2e", 0.2587, 0.25, 0.0035], ["Sc", "2e", 0.361, 0.25, 0.3386], ["Sc", "2e", 0.4025, 0.25, 0.6355], ["Sc", "2e", 0.6571, 0.25, 0.1946], ["Sc", "2e", 0.8319, 0.25, 0.8341], ["Pd", "2e", 0.5484, 0.25, 0.9112], ["Al", "2e", 0.1022, 0.25, 0.716], ["Al", "2e", 0.7298, 0.25, 0.5275], ["Al", "2e", 0.9736, 0.25, 0.1269]], "relaxed_in": "r²SCAN", "starting_structure": "a calculated one from the Alexandria database"}, "ground_state": {"method": "r²SCAN", "program": "dft", "energy_above_hull_meV_per_atom": 56}, "notes_on_the_results": {"notes": ["By their coarse meshes of k-points, the list's energies can be several meV off.", "The magnetic order is undecided, since the lowest states are too close to rank with confidence. One of them has opposed spins and no net moment, and the values are for another. DFT often gives a metal weak moments that the real one lacks, so this one's may not be real.", "This is the lowest state found from 23 collinear starts. The list's distances and energies, per magnetic atom, are from rougher runs with fewer k-points, on the structure relaxed from parallel spins. With the full k-points, and relaxed only where that promised a gain, the best other state lies 0.2 meV per magnetic atom higher. Most of the moment lies outside the spheres of the atoms that count as magnetic, so these energies aren't couplings between those atoms' spins. The list leaves out further states, from +6.8 up. The atoms that count as magnetic here are 1/6 of the Sc."]}}